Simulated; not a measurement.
{"formula": "LiBa2PtO6", "space_group": "Fm-3m", "property": "band gap", "method": {"name": "HSE06, without phonons or spin–orbit coupling", "program": "dft", "known_error": "In our one test on a magnet of a 4d or 5d metal HSE06's gap was about 2 eV wider than the measured one, and in 44 magnetic insulators of 3d metals it missed by 0.7 eV on average."}, "notes": ["Whether the gap is direct is judged in the zone of the magnetic cell, which is twice as large as the crystal's primitive cell and folds its bands.", "HSE06 with spin–orbit coupling isn't set up here for magnets.", "Spin–orbit coupling, which is left out, may change this gap.", "The remaining notes are on the crystal's structure and ground state.", "The ground state's two gaps alone don't show whether spin–orbit coupling has inverted the bands.", "The magnetic orders were compared without spin–orbit coupling, which is strong on Pt, and can change which is lowest.", "r²SCAN can choose the wrong magnetic order, or give one to a crystal that really has none."], "caution": "Some of these results are doubtful; see the notes after them.", "structure": {"cell": {"a": 8.112}, "sites": [["Li", "4a", 0, 0, 0], ["Ba", "8c", 0.25, 0.25, 0.25], ["Pt", "4b", 0.5, 0.5, 0.5], ["O", "24e", 0.2627, 0, 0]], "relaxed_in": "r²SCAN", "starting_structure": "a calculated one from the Alexandria database"}, "values": {"band_gap_eV": 0.74, "gap_type": "direct", "least_direct_gap_eV": 0.74, "band_gap_with_spin_orbit_eV": null, "sizes_of_the_largest_moments_within_atomic_spheres_μB": {"Pt": 0.9, "O": 0.25}}, "ground_state": {"method": "r²SCAN", "program": "dft", "energy_above_hull_meV_per_atom": 16, "band_gap_eV": 0.11, "band_gap_with_spin_orbit_eV": 0.21, "magnetic_order": "antiferromagnetic"}, "notes_on_the_results": {"notes": ["HSE06 can hold up moments and open a false gap in a compound of a 4d or 5d metal that is really a metal, as many ruthenates and molybdates are.", "The remaining notes are on the crystal's structure and ground state.", "In its magnetic order, a distortion strains the crystal by up to 0.3%, which is averaged out in the structure that is given."]}, "run_times": {"this_property": ["HSE06 single point, 2 runs (20 atoms, 32 k-points, spin-polarised): 13 to 16 s each on 16 vCPUs (AMD EPYC).", "PBEsol+U single point, 4 runs (20 atoms, 8 k-points, spin-polarised): 8 to 11 s each on 4 vCPUs (Intel Xeon), summing to 41 s.", "PBEsol+U search for the lowest filling of the orbitals (20 atoms, 8 k-points, spin-polarised, light settings): 6 s on 4 vCPUs (Intel Xeon).", "HSE06 single point with band energies (20 atoms, 32 k-points, bands at 3 k-points, spin-polarised): 77 s on 16 vCPUs (Intel Xeon).", "Together these used 31 vCPU-minutes."]}}